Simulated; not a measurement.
{"property": "capture of carriers at a defect's level", "host": "β-Si₃N₄", "formula": "Si3N4", "space_group": "P6_3/m", "defect": "C on a site of N next to a vacancy of N", "symbol": "C_N–v_N", "level": "(0/-1)", "lies_on": "site 1 of N's 2 kinds (3 Si at a mean 1.73 Å in the crystal) and site 2 of N's 2 kinds (3 Si at a mean 1.74 Å in the crystal)", "series": ["Capture at the levels of C_N–v_N in β-Si₃N₄", "Capture at the (0/-1) level of C_N in β-Si₃N₄, alone and with a neighbouring defect", "Capture at the (0/-1) level of v_N in β-Si₃N₄, alone and with a neighbouring defect"], "method": "Every value is calculated by DFT, and not measured, in our plane-wave PAW DFT code. Each is under its method's name: the screened hybrid HSE06; DD-r²SCAN, which is r²SCAN with a share of 1/ε∞ = 0.248 of unscreened exact exchange; the middle-range hybrid HISS; or plain r²SCAN, whose gap is too narrow. The cell has 168 sites, on r²SCAN's lattice, with one mean-value k-point and smooth cutoffs centred on 480 eV (HSE06 and HISS) and 510 eV (DD-r²SCAN and r²SCAN). Each charge's start came from a search of many sites, shapes and spins in r²SCAN and HSE06, on an earlier build. HSE06 relaxed those starts. To find two states that a downhill path joins, one charge's structure is then given the other charge and relaxed. Each method relaxed both states at those spins, and followed each along the line through the minima, with closed shells kept unpolarised. Lower electronic states were searched for at both minima's structures, and not at the other points. The points take a looser SCF tolerance than the default, which moved a test's energy by under 0.2 meV. Where the carrier leaves its orbital on the defect, the difference of the two curves is extended as a straight line. Levels have Kumagai and Oba's correction (Phys. Rev. B 89, 195205), and count from that method's own band edges. The ions beyond the cell are added, as a second vibration that a point charge displaces, to the relaxation energies, Huang–Rhys factors, light, barriers and cross-sections. Cross-sections follow Alkauskas, Yan and Van de Walle (Phys. Rev. B 90, 075202), on each method's anharmonic curves. All take HSE06's electron–phonon coupling with the bands within 26 meV of the edge, uncorrected for the cell's charge, and a point charge's Sommerfeld factor at HSE06's harmonic mean mass. That analysis is by our own code. There is no spin–orbit coupling, dispersion term, vibrational entropy or narrowing of the gap by vibrations.", "lab_check": {"result": "This kind missed most of the marks that were set before it was compared with measurements. Only its levels passed. The figures are HSE06's, mostly for Si, Ge and GaN, and no gate oxide or silicon nitride was checked.", "levels": "Passed in HSE06 and DD-r²SCAN, and missed in the other two. 55 of 57 were found, and missed by 0.13 eV on average (10% of the gap), and by up to 0.67. DD-r²SCAN's missed by 0.13, HISS's by 0.18 and r²SCAN's by 0.28. Differences within a host missed by 0.14 eV, which is 90% of their mean size, though those over 0.2 eV had the right sign in 93% of pairs. The only three in oxides (Ga₂O₃ and ZnO) were all about 0.4 eV too shallow (34 to 71% of their depth). HSE06's gaps of GaN and AlN are 8% too narrow, and the other hybrids' 5 to 16% too wide. Oxides' gaps may be further off.", "relaxation_energies": "Missed. 20 were too large by 0.17 eV on average (53% of the measured mean), as an offset and not a factor, and the other hybrids' were larger still. In GaN about 0.07 eV of that comes from how the measured ones are defined. Changes within a host were good to 28%, and those over 0.1 eV had the right sign in 96% of pairs. Ten phonon energies were 37% too low, largely as they leave out the ions beyond the cell.", "light": "Missed. All 16 energies were too low, by 0.45 eV on average (17%; DD-r²SCAN's missed by 12% and HISS's by 11%) and by up to 1.3 in ZnO, though changes over 0.2 eV within a host all had the right sign. Ten widths in GaN were within 11% on average, but their order was unreliable.", "cross_sections": "Missed badly. 30 of 44 got a value. The 16 that release under three times their relaxation energy were off by a median factor of 10, and by up to 10⁵. The other 14 were off by a median factor of about 6,000, and by up to 10¹⁰ or more, nearly all too low, as were all 7 at attractive centres.", "barriers": "Missed. The cross-sections' own had a value for only 11, which missed by 0.02 eV on average, or as much as their size. Of the 16 classical barriers on the curves, 8 were under 0.1 eV, and the rest were 0.12 to 2.3 eV. So a high barrier or a small cross-section here doesn't show that the real capture is slow."}, "known_error": "A random sample, of 69 levels of 25 defects, was repeated in HSE06 in a cell about twice as large, at one k-point. In gaps over 2 eV the levels moved by 0.3% of the gap on average, the relaxation energies by 1.5% of their mean and the barriers by 5% of theirs. In narrower gaps those were 1.3%, 7% and 27%, the last mostly in a few cases. Cross-sections typically moved under twofold, but at worst by over 10⁵ (in Ge). By the later, fuller set of those repeats, about one in nine distances between the minima, and one in seven Huang–Rhys factors, moved by 10% or more. Searching 26 crossings in all coordinates changed their barriers by about 20% of their mean, and lowered 5 by over 0.1 eV. In a small cell, VASP's HSE06 repeated 172 sums of the two relaxation energies to 0.3% of their mean in the wider gaps, and to 0.5% in the narrower. In one more it ended in another electronic state, and was 55% higher. A barrier that rests on an extended curve is rough. Searching 61 defects again, with three times the random moves, found a lower state at 7 of their 183 stable charges (4%).", "definitions": "Q is the mass-weighted distance along the straight line from the higher charge's minimum (x = 0) to the lower's (x = 1). A charge's relaxation energy is its energy at the other's structure above its own minimum. Its phonon energy is from the cell's curvature along Q about that minimum, and its Huang–Rhys factor counts the phonons in its relaxation. A barrier on the curves is the least classical energy at which the two states meet, with the carrier at its band's edge. Tunnelling or a crossing off the line can make a real activation energy far lower, and a repulsive centre's field adds to it. Marcus's is (released − λ)²/4λ, for the mean relaxation energy λ, where the two are within twofold. A capture is inverted if it releases more than the final charge's relaxation energy. Light's energies are vertical ones, between the level and that band's edge. They're given where they lie in the gap and both charges keep the carrier on the defect, and don't show that it glows. A width is at half height, for a Gaussian. It takes one vibration along the line for all those in the cell, and so is narrower than they would give wherever soft and stiff ones both take part. A cross-section is for direct capture by many phonons alone, into one final structure, and is the coefficient over √(3kT/m), with the density-of-states mass. It leaves out capture through excited or hydrogen-like states, other vibrations, Auger capture and light, so a real one can be far larger. The carrier is taken to be in its band, though many oxides trap holes by themselves. A host's atom between the sites, with an empty site beside it, has sometimes just swung aside by about 1 Å, with its bonds whole. A small v is a vacancy.", "notes_with_values_in_HSE06_unless_they_name_another_method": ["Some of these results are doubtful; see the notes after them."], "band_gap_eV": {"HSE06": 5.77, "DD-r²SCAN": 6.95, "HISS": 6.62, "r²SCAN": 4.99}, "level_above_valence_band_eV": {"HSE06": 3.52, "DD-r²SCAN": 4.06, "HISS": 4.12, "r²SCAN": 2.85}, "distance_between_the_minima_u½Å": {"HSE06": 4.23, "DD-r²SCAN": 4.33, "HISS": 4.47, "r²SCAN": 4.04}, "longest_move_of_an_atom_Å": {"HSE06": 0.61, "DD-r²SCAN": 0.63, "HISS": 0.65, "r²SCAN": 0.58}, "part_of_each_relaxation_energy_from_ions_beyond_the_cell_eV": 0.21, "states": [{"charge": 0, "net_spin_μB": 0, "structure_in_HSE06": "One C lies on a 3-fold site of N, with 3 Si at 1.68 to 1.78 Å. A 3-fold site of N is empty, 2.74 Å from the C.", "relaxation_energy_eV": {"HSE06": 1.15, "DD-r²SCAN": 1.22, "HISS": 1.31, "r²SCAN": 1.06}, "phonon_energy_meV": {"HSE06": 24, "DD-r²SCAN": 25, "HISS": 25, "r²SCAN": 23}, "Huang_Rhys_factor": {"HSE06": 41.0, "DD-r²SCAN": 43.0, "HISS": 45.0, "r²SCAN": 38.0}}, {"charge": -1, "net_spin_μB": 1, "structure_in_HSE06": "One C lies on a 3-fold site of N, with 3 Si at 1.78 Å. A 3-fold site of N is empty, 2.54 Å from the C.", "relaxation_energy_eV": {"HSE06": 1.58, "DD-r²SCAN": 1.67, "HISS": 1.73, "r²SCAN": 1.5}, "phonon_energy_meV": {"HSE06": 33, "DD-r²SCAN": 34, "HISS": 34, "r²SCAN": 33}, "Huang_Rhys_factor": {"HSE06": 43.0, "DD-r²SCAN": 45.0, "HISS": 47.0, "r²SCAN": 40.0}}], "electron_capture": {"reaction": "C_N–v_N(0) + e⁻ → C_N–v_N(-1)", "centre": "neutral", "energy_released_eV": {"HSE06": 2.25, "DD-r²SCAN": 2.89, "HISS": 2.51, "r²SCAN": 2.14}, "barrier_rests_on_an_extended_curve_in": "HSE06, DD-r²SCAN, HISS and r²SCAN", "barrier_on_the_curves_eV": {"HSE06": 0.09, "r²SCAN": 0.08}, "Marcus's_barrier_eV": {"HSE06": 0.14, "DD-r²SCAN": 0.36, "HISS": 0.16, "r²SCAN": 0.14}, "emitted_light_eV": {"HSE06": 0.67, "DD-r²SCAN": 1.21, "HISS": 0.78, "r²SCAN": 0.64}, "its_width_at_0_K_eV": {"DD-r²SCAN": 0.56, "HISS": 0.55}, "absorbed_light_that_frees_the_carrier_eV": {"HSE06": 3.4, "DD-r²SCAN": 4.11, "HISS": 3.82, "r²SCAN": 3.2}, "direct_multiphonon_cross_section_at_300_K_cm²": {"HSE06": 4.4e-16, "DD-r²SCAN": 5.1e-18, "HISS": 2.2e-16, "r²SCAN": 5.3e-16}, "its_range_among_the_hybrids_in_decades": 1.9, "in_HSE06": {"coupling_eV_per_u½Å": 0.012, "coupling_taken_at": "C_N–v_N(-1)", "Sommerfeld_factor_at_300_K": 1.0, "coefficient_at_300_K_cm³_per_s": 6.1e-09, "cross_section_cm²": {"150 K": 3.3e-16, "450 K": 5.6e-16}, "its_activation_energy_near_300_K_eV": 0.02}}, "hole_capture": {"reaction": "C_N–v_N(-1) + h⁺ → C_N–v_N(0)", "centre": "attractive", "energy_released_eV": {"HSE06": 3.52, "DD-r²SCAN": 4.06, "HISS": 4.12, "r²SCAN": 2.85}, "barrier_on_the_curves_eV": {"HSE06": "over 2.5", "DD-r²SCAN": "over 2.5", "HISS": "over 2.5"}, "Marcus's_barrier_eV": {"HSE06": 0.85, "DD-r²SCAN": 1.18, "HISS": 1.11, "r²SCAN": 0.48}, "emitted_light_eV": {"HSE06": 2.37, "DD-r²SCAN": 2.84, "HISS": 2.81, "r²SCAN": 1.79}, "its_width_at_0_K_eV": {"HSE06": 0.46, "DD-r²SCAN": 0.47, "HISS": 0.47, "r²SCAN": 0.46}, "absorbed_light_that_frees_the_carrier_eV": {"HSE06": 5.1, "DD-r²SCAN": 5.74, "HISS": 5.85, "r²SCAN": 4.35}, "doubts_on_the_cross_section": "In HSE06 the capture releases over three times its relaxation energy, where one vibration gives far too little, and other routes usually take over. An attractive centre often captures much faster through its hydrogen-like states.", "direct_multiphonon_cross_section_at_300_K_cm²": {"HSE06": "under 1e-24", "DD-r²SCAN": "under 1e-24", "HISS": "under 1e-24", "r²SCAN": 5.1e-21}, "in_HSE06": {"coupling_eV_per_u½Å": 0.034, "coupling_taken_at": "C_N–v_N(0)", "Sommerfeld_factor_at_300_K": 21.0}}, "agreement_between_methods": {"the_level_lies": {"in the gap's upper half": "HSE06, DD-r²SCAN, HISS and r²SCAN"}, "the_lower_barrier_on_the_curves_is": {"the electron's": "HSE06, DD-r²SCAN, HISS and r²SCAN"}, "the_electron's_capture_is": {"inverted": "HSE06, DD-r²SCAN, HISS and r²SCAN"}, "the_hole's_capture_is": {"inverted": "HSE06, DD-r²SCAN, HISS and r²SCAN"}, "range_of_λ_among_the_hybrids_as_percent_of_its_mean": 11}, "atoms_in_HSE06": {"orbital_that_takes_the_carrier": "By Löwdin's projections at x = 0.5 and one k-point, which can make like atoms differ, it has 31% on Si2 (mostly p), 20% on Si3 (mostly p), 12% on Si1 (mostly p), 6% on N1 (mostly p) and 5% on N2 (mostly p), and 3% on the half of the atoms that is furthest from the defect.", "bonds_and_near_distances_that_change_most_Å_from_0_to_-1": ["Si1–Si3 3.330 → 2.571", "Si2–Si3 3.309 → 2.999", "Si1–Si2 2.679 → 2.913", "Si3–C1 1.680 → 1.777", "N4–Si3 1.693 → 1.771", "N5–Si3 1.693 → 1.771", "Si6–N1 1.754 → 1.718", "Si7–N1 1.754 → 1.718", "Si1–N3 1.751 → 1.786"], "shortest_distances_between_a_vacancy's_neighbours_Å": ["Si–Si 2.68 → 2.91 (3.00 in the perfect crystal)", "Si–Si 3.33 → 2.57 (3.00 in the perfect crystal)", "Si–Si 3.31 → 3.00 (3.00 in the perfect crystal)"], "columns": "atom | place at x = 0, in Å from the defect's middle | move to x = 1, in Å | moments at x = 0 and 1, in μB | Bader charges likewise", "nearest_atoms": ["C1 | 0.70 -1.18 0.00 | -0.07 0.18 0.00 | 0.00 0.01 | -2.84 -2.81", "Si1 | -1.90 2.20 0.00 | -0.06 -0.19 0.00 | 0.00 0.11 | 2.34 2.19", "Si2 | 0.75 1.83 0.00 | 0.20 0.02 0.00 | 0.00 0.36 | 2.40 2.33", "Si3 | -0.97 -1.00 0.00 | -0.07 0.61 0.00 | 0.00 0.13 | 2.94 2.48", "Si4 | 1.54 -1.68 -1.48 | -0.06 0.05 0.04 | 0.00 0.00 | 3.14 3.11", "Si5 | 1.54 -1.68 1.48 | -0.06 0.05 -0.05 | 0.00 0.00 | 3.14 3.11", "N2 | 0.71 3.59 0.00 | 0.08 0.02 0.00 | 0.00 0.08 | -2.38 -2.38", "N3 | -2.06 3.17 1.45 | 0.03 -0.07 -0.03 | 0.00 0.00 | -2.38 -2.38", "N4 | -1.78 -1.06 1.49 | -0.02 0.07 0.00 | 0.00 0.02 | -2.40 -2.39", "N5 | -1.78 -1.06 -1.49 | -0.02 0.07 0.00 | 0.00 0.02 | -2.40 -2.39", "Si6 | -4.26 0.71 1.44 | -0.06 -0.01 0.01 | 0.00 0.01 | 3.18 3.19", "Si7 | -4.26 0.71 -1.44 | -0.06 -0.01 -0.01 | 0.00 0.01 | 3.18 3.19"]}, "curves_in_HSE06": {"columns": "x | Q in u½Å | the cell's energy in eV above its own minimum, of C_N–v_N(0) | of C_N–v_N(-1). Brackets mark a point that the curve leaves out, as one charge's electrons are changing their state there or before it, and a dash one that wasn't obtained.", "points": ["-1.24 | -5.23 | 2.614 | –", "-0.94 | -3.98 | 1.422 | –", "-0.65 | -2.75 | 0.630 | –", "-0.35 | -1.49 | 0.171 | (2.116)", "0.00 | 0.00 | 0.000 | 1.379", "0.17 | 0.70 | 0.032 | 1.014", "0.33 | 1.41 | 0.121 | 0.693", "0.50 | 2.11 | 0.258 | 0.422", "0.67 | 2.82 | 0.439 | 0.207", "0.83 | 3.52 | 0.664 | 0.058", "1.00 | 4.23 | 0.940 | 0.000", "1.27 | 5.36 | 1.561 | 0.205", "1.44 | 6.10 | 2.201 | 0.644", "1.62 | 6.85 | 3.170 | 1.446", "1.79 | 7.56 | 4.522 | 2.654"]}, "host_crystal": {"primitive_cell_Å": ["0.0000 0.0000 -2.9061", "3.8027 -6.5865 0.0000", "-7.6055 0.0000 0.0000"], "supercell_matrix": [[0, 2, 1], [0, 1, -1], [-4, -1, 0]], "nearest_image_Å": 13.2, "means_over_directions_in_r²SCAN": {"optical_permittivity": 4.02, "static_permittivity": 7.75, "mean_longitudinal_optical_phonon_meV": 130}, "masses_of_one_band_and_valley_in_HSE06": {"electron": {"density_of_states": 0.71, "harmonic_mean": 0.47}, "hole": {"density_of_states": 1.0, "harmonic_mean": 0.96}}}, "notes_on_the_results": {"notes_with_values_in_HSE06_unless_they_name_another_method": ["In HSE06, DD-r²SCAN and HISS the bound on the hole's barrier holds only on this straight line. Two parabolas with the mean relaxation energy would cross at under half that height, so a bent path may be far lower.", "In HSE06, DD-r²SCAN and HISS an atom moves by over 0.6 Å, so one straight vibration describes the change only roughly."]}, "run_times": ["HSE06 relaxation and search for lower electronic states in our DFT code, 3 runs (167 atoms): 19 to 26 s each on one H100.", "HSE06 in our DFT code: both charges' relaxations, the points of both curves, and the searches for lower electronic states (167 atoms): 144 s on one H100.", "HSE06 relaxation of the perfect supercell, and band edges in the primitive cell, in our DFT code (168 atoms): 27 s on one H200.", "HSE06 electron–phonon couplings with the band edges in our DFT code (167 atoms): 102 s on one H100.", "DD-r²SCAN in our DFT code: both charges' relaxations, the points of both curves, and the searches for lower electronic states (167 atoms): 165 s on one H100.", "DD-r²SCAN relaxation of the perfect supercell, and band edges in the primitive cell, in our DFT code (168 atoms): 17 s on one H200.", "HISS in our DFT code: both charges' relaxations, the points of both curves, and the searches for lower electronic states (167 atoms): 176 s on one H100.", "HISS relaxation of the perfect supercell, and band edges in the primitive cell, in our DFT code (168 atoms): 37 s on one H200.", "r²SCAN in our DFT code: both charges' relaxations, the points of both curves, and the searches for lower electronic states (167 atoms): 521 s on 32 vCPUs (AMD EPYC 9755).", "r²SCAN relaxation of the perfect supercell, and band edges in the primitive cell, in our DFT code (168 atoms): 12 s on 32 vCPUs (AMD EPYC)."]}